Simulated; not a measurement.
{"film": "amorphous Y₂O₃", "guest": "Mn", "method": "Plane-wave PAW DFT in our DFT code, at Γ, in fixed periodic cells with one added atom of the guest. Many starts were proposed by a learned potential, and r²SCAN found every structure here, with a cutoff of 330 eV, coarse grids and a held total spin. Energies are single points at those structures, with a free spin and the program's search for lower electronic states, in r²SCAN, r²SCAN+rVV10 and PBEsol at 570 eV, and in HSE06 and DD-PBE0 at 510 eV. (The cutoffs are smooth, and the program's warnings quote their upper ends, 10% higher.) Another method may prefer another site, spin or path than r²SCAN's. DD-PBE0 is PBE0 with 1/ε∞ of exact exchange, here 0.26. A full shell with a wide gap was tested for a magnetic state only in r²SCAN. There is no spin–orbit coupling, and no thermal or zero-point term. A cell's highest filled and lowest empty Kohn–Sham levels are given where they lie at the guest, shifted for its images, which can put them outside the gap.", "cells": "The film is modelled by 6 periodic cells, with no surface, which were chosen from 12 for a low energy and a wide gap. First the learned potential PET-MAD-S 1.6 quenched them from the melt at a median rate of about 600 K/ps, with springs to keep hot anions from pairing. r²SCAN, in an earlier build of our DFT code, then aged each by keeping whichever of over 100 local disturbances lowered it, and r²SCAN+rVV10 relaxed it to zero stress. This record uses 1 of them. Cell 1 is left out, as its film partly crystallised during the searches.", "check_against_measurements": "We found no measured energy of solution or charge level to check these against. Ten ions' bonds in silica, two silicate glasses and As₂Se₃ were a mean of 3.7% from those in X-ray absorption, and mostly too long, which missed our mark of 3%. The measured ions have compensating charges nearby, which these lack, and six are in a glass of another composition.", "known_errors": "Cells scatter by a median 0.14 eV, and in 10 trials another seed's first search moved the stablest energy by a mean of 0.15 eV (each about 6% of a typical one), and at worst by 0.65 eV. In cells four times as large, 9 energies at charge +1 moved by a mean of 0.02 eV (about 1%), 16 at +2 by 0.10 eV (2%), and 10 at higher charges by 0.25 eV (5%), and at worst by 0.53 eV. About a tenth of charged sites have a potential that is centred away from the guest, and can be further off. VASP's r²SCAN, at the same structures, differed from 21 energies of solution by a mean of 0.04 eV (1.5%). A search twice as hard found a site over 0.1 eV lower for 16 of 81 charges, and ended that much higher for 3. Real films have rarer and deeper sites, and other defects, than a few small cells do, and their density may differ.", "film_alone": {"atoms_in_a_cell": {"O": 63, "Y": 42}, "density_g_per_cm3": 5.19, "r²SCAN_permittivity_at_Γ_as_a_median_of_three_cells": {"static": 17.87, "optical": 3.85}, "gap_at_Γ_eV": {"r²SCAN": 4.22, "r²SCAN+rVV10": 4.15, "PBEsol": 3.64, "HSE06": 5.21, "DD-PBE0": 6.03}}, "definitions": "An energy of solution is that of moving one atom from its own crystal (Mn started in its antiferromagnetic tetragonal (γ) form, which in r²SCAN and r²SCAN+rVV10 slides to bcc, relaxed in each semilocal method on a dense mesh), or from the vacuum, to the lowest site found in a cell. Any electrons go to or from the middle of that method's gap. A real contact sets another Fermi level, and each eV higher adds the charge × 1 eV, so a negative energy needn't mean that the metal dissolves. A charge is the whole cell's, and needn't be the guest's oxidation state. Its images are corrected by Kumagai and Oba's scheme. Charges from 0 to +4 were tried. A learned potential relaxed over 100 starts in a cell, in its voids and its bonds, and at each charge r²SCAN relaxed the lowest few and some others. In cell 1 r²SCAN also started from low sites found there for Al and Co. The guest replaces no atom, so a slow reaction with the film could end lower. A charge has values only if r²SCAN leaves no loose electron, hole or spin in the film in at least half of the cells, though the film's own bonds may take up or give a pair of electrons. A level under 0 or over the gap lies in a band. Two of the film's atoms count as bonded up to 0.33 Å over their covalent radii's sum, unless both are Si, Ge, B or P and they share two or more N, O or C neighbours. A bond is listed as broken or made only if their distance also changes by over 0.5 Å, and a metal's contacts with metals, Si or Ge aren't listed.", "stablest_charge_at_mid-gap": {"r²SCAN": "+2", "r²SCAN+rVV10": "+2", "PBEsol": "+2", "HSE06": "+2", "DD-PBE0": "+2"}, "its_mean_energy_of_solution_eV": {"from_its_crystal": {"r²SCAN": -1.13, "r²SCAN+rVV10": -1.31, "PBEsol": -0.21}, "from_the_free_atom": {"r²SCAN": -4.35, "r²SCAN+rVV10": -4.77, "PBEsol": -4.76, "HSE06": -4.26, "DD-PBE0": -4.36}}, "references'_moments_μB": {"the_free_atom": 5.0, "an_atom_of_its_crystal": {"r²SCAN": 3.7, "r²SCAN+rVV10": 3.7, "PBEsol": 0.9}}, "mean_charge_levels_over_the_valence_edge_eV": {"r²SCAN": {"+4/+3": 0.48, "+3/+2": 1.57, "+2/0": 3.45}, "r²SCAN+rVV10": {"+4/+3": 0.46, "+3/+2": 1.57, "+2/0": 3.42}, "PBEsol": {"+4/+3": 0.73, "+3/+2": 1.63, "+2/+1": 2.73, "+1/0": 3.08}, "HSE06": {"+4/+3": 0.79, "+3/+2": 1.95, "+2/0": 4.36}, "DD-PBE0": {"+4/+3": 1.18, "+3/+2": 2.36, "+2/0": 4.83}}, "methods_agree_on": {"the_stablest_charge": true, "the_sign_from_its_crystal": true, "the_sign_from_the_free_atom": true}, "by_charge": {"0": {"mean_from_its_crystal_eV": {"r²SCAN": 1.54, "r²SCAN+rVV10": 1.37, "PBEsol": 1.97}, "mean_from_the_free_atom_eV": {"r²SCAN": -1.68, "r²SCAN+rVV10": -2.08, "PBEsol": -2.58, "HSE06": -0.74, "DD-PBE0": -0.74}, "r²SCAN_lowest_sites": {"cell 2": {"from_its_crystal_eV": 1.54, "film's_bonds_changed": {"broken": {"Y–O": 10}, "made": {"Y–O": 9}}, "neighbours_Å": "O 1.89, O 1.91, O 2.15, Y 3.06", "guest's_Bader_charge_e": 0.44, "cell's_moment_μB": 3.0, "guest's_Hirshfeld_moment_μB": 3.46, "highest_filled_level": {"over_the_film's_valence_edge_eV": 3.26, "share_on_the_guest": 0.33}, "atoms_within_3.6_Å_of_the_guest_xyz": "O -1.37 -0.98 0.85; O 0.97 1.34 -0.95; O 1.64 -0.74 1.17; Y -2.48 1.14 0.85; Y -0.03 -1.58 2.59; Y 0.47 -1.84 -2.40; Y 2.99 0.50 -0.60; O 2.47 -1.56 -1.30; Y 0.46 3.17 0.24; O 1.69 2.11 1.87; Y -2.67 -1.82 -0.86; O -1.89 2.76 -0.61; O -0.12 -0.10 -3.59"}}}, "+1": {"mean_from_its_crystal_eV": {"r²SCAN": 0.21, "r²SCAN+rVV10": 0.03, "PBEsol": 0.71}, "mean_from_the_free_atom_eV": {"r²SCAN": -3.01, "r²SCAN+rVV10": -3.42, "PBEsol": -3.85, "HSE06": -2.39, "DD-PBE0": -2.43}, "r²SCAN_lowest_sites": {"cell 2": {"from_its_crystal_eV": 0.21, "charge_correction_in_that_eV": 0.09, "film's_bonds_changed": {"broken": {"Y–O": 10}, "made": {"Y–O": 8}}, "neighbours_Å": "O 1.86, O 1.89, O 2.08, Y 3.10", "guest's_Bader_charge_e": 0.76, "cell's_moment_μB": 4.0, "guest's_Hirshfeld_moment_μB": 3.62, "highest_filled_level": {"over_the_film's_valence_edge_eV": 1.99, "share_on_the_guest": 0.61}, "atoms_within_3.6_Å_of_the_guest_xyz": "O -1.43 -0.95 0.73; O 0.94 1.37 -0.89; O 1.54 -0.75 1.18; Y -2.62 1.09 0.88; Y -0.13 -1.58 2.60; Y 2.97 0.49 -0.60; Y 0.45 -1.92 -2.39; O 2.44 -1.58 -1.29; O 1.59 2.08 1.93; Y 0.45 3.22 0.30; O -1.97 2.67 -0.59; O -0.24 -0.16 -3.45; Y -2.82 -1.91 -0.85"}}}, "+2": {"mean_from_its_crystal_eV": {"r²SCAN": -1.13, "r²SCAN+rVV10": -1.31, "PBEsol": -0.21}, "mean_from_the_free_atom_eV": {"r²SCAN": -4.35, "r²SCAN+rVV10": -4.77, "PBEsol": -4.76, "HSE06": -4.26, "DD-PBE0": -4.36}, "r²SCAN_lowest_sites": {"cell 2": {"from_its_crystal_eV": -1.13, "charge_correction_in_that_eV": 0.19, "film's_bonds_changed": {"broken": {"Y–O": 32}, "made": {"Y–O": 37}}, "neighbours_Å": "O 2.00, O 2.06, O 2.11, O 2.12, O 2.52", "guest's_Bader_charge_e": 1.39, "cell's_moment_μB": 5.0, "guest's_Hirshfeld_moment_μB": 4.37, "highest_filled_level": {"over_the_film's_valence_edge_eV": 1.2, "share_on_the_guest": 0.57}, "atoms_within_3.6_Å_of_the_guest_xyz": "O 1.71 0.57 0.87; O -1.15 1.48 0.87; O -0.16 -1.61 -1.34; O -0.79 -1.40 1.39; O -0.63 0.94 -2.25; Y 0.72 -2.90 0.30; Y 0.70 2.42 1.88; Y 0.95 -0.61 -2.95; Y -2.05 2.28 -0.97; Y -2.11 0.20 2.43; Y -2.20 -1.05 -2.16; O 2.65 0.34 -1.98"}}}, "+3": {"mean_from_its_crystal_eV": {"r²SCAN": -0.59, "r²SCAN+rVV10": -0.81, "PBEsol": -0.02}, "mean_from_the_free_atom_eV": {"r²SCAN": -3.82, "r²SCAN+rVV10": -4.26, "PBEsol": -4.57, "HSE06": -3.61, "DD-PBE0": -3.71}, "r²SCAN_lowest_sites": {"cell 2": {"from_its_crystal_eV": -0.59, "charge_correction_in_that_eV": 0.59, "film's_bonds_changed": {"broken": {"Y–O": 33}, "made": {"Y–O": 37}}, "neighbours_Å": "O 1.91, O 1.92, O 1.93, O 2.08, O 2.11", "guest's_Bader_charge_e": 1.69, "cell's_moment_μB": 4.0, "guest's_Hirshfeld_moment_μB": 3.55, "highest_filled_level": {"over_the_film's_valence_edge_eV": 0.13, "share_on_the_guest": 0.47}, "lowest_empty_level": {"over_the_film's_valence_edge_eV": 2.12, "share_on_the_guest": 0.55}, "atoms_within_3.6_Å_of_the_guest_xyz": "O -0.89 1.42 0.93; O -0.54 -1.24 1.36; O 0.09 -1.53 -1.16; O -0.29 0.92 -1.85; O 1.83 0.54 0.90; Y -2.00 -1.03 -2.10; Y 0.99 -2.89 0.40; Y -1.84 2.37 -0.85; Y 1.23 -0.60 -2.85; Y -1.93 0.28 2.57; Y 0.92 2.43 1.97; O -3.21 0.51 -1.05; O 2.92 0.35 -1.90"}}}, "+4": {"mean_from_its_crystal_eV": {"r²SCAN": 1.04, "r²SCAN+rVV10": 0.81, "PBEsol": 1.07}, "mean_from_the_free_atom_eV": {"r²SCAN": -2.18, "r²SCAN+rVV10": -2.65, "PBEsol": -3.48, "HSE06": -1.79, "DD-PBE0": -1.87}, "r²SCAN_lowest_sites": {"cell 2": {"from_its_crystal_eV": 1.04, "charge_correction_in_that_eV": 1.43, "film's_bonds_changed": {"broken": {"Y–O": 8}, "made": {"Y–O": 7}}, "neighbours_Å": "O 1.79, O 1.81, O 1.88, O 1.92, O 1.97", "guest's_Bader_charge_e": 1.88, "cell's_moment_μB": 3.0, "guest's_Hirshfeld_moment_μB": 2.63, "highest_filled_level": {"over_the_film's_valence_edge_eV": -0.67, "share_on_the_guest": 0.22}, "lowest_empty_level": {"over_the_film's_valence_edge_eV": 1.17, "share_on_the_guest": 0.53}, "atoms_within_3.6_Å_of_the_guest_xyz": "O -0.40 1.42 -1.00; O -1.19 0.07 1.37; O -1.22 -1.03 -0.98; O 1.46 -0.48 -1.16; O 1.48 0.17 1.29; Y 0.19 1.90 2.24; Y 0.34 -2.30 -2.01; Y 1.16 0.83 -2.92; Y -2.12 0.74 -2.39; Y -2.36 -2.22 0.68; Y 2.96 -1.45 0.30; O 1.37 2.97 0.72; O 1.53 -3.07 -0.43"}}}}, "doubts": ["Some of these results are doubtful; see the notes after them."], "notes_on_the_results": {"doubts": ["At charge 0 in cell 2, the film ends 0.11 eV lower in r²SCAN once the guest is taken out again, and that gain isn't counted.", "At charge +1 in cell 2, a site that was lower only by the film's own settling was passed over.", "At charge +1 in cell 2, the film ends 0.11 eV lower in r²SCAN once the guest is taken out again, and that gain isn't counted.", "At charge +2 in cell 2, the film ends 0.90 eV lower in r²SCAN once the guest is taken out again, and that gain isn't counted.", "At charge +3 in cell 2, the film ends 0.90 eV lower in r²SCAN once the guest is taken out again, and that gain isn't counted.", "At charge +4 in cell 2, a site that was lower only by the film's own settling was passed over."]}, "run_times": ["the guest's starting places, by geometry alone: 8 s on 4 vCPUs (AMD EPYC 9755).", "relaxations with a learned potential, and not DFT, 10 runs (106 atoms): 4 to 14 s each on one shared H100.", "relaxations at each charge, in r²SCAN at the searches' cutoff, in our DFT code (106 atoms): 299 s on one H100.", "relaxations at each charge, in r²SCAN at the searches' cutoff, in our DFT code (106 atoms): 2,365 s on 4 vCPUs (AMD EPYC 9755).", "single points in r²SCAN, then r²SCAN+rVV10, then PBEsol, with the search for lower states, in our DFT code, 6 runs (105 to 106 atoms): 120 to 354 s each on 8 vCPUs (AMD EPYC, AMD EPYC 9755).", "single points in HSE06, then DD-PBE0, with the search for lower states, in our DFT code (105 atoms): 14 s on one H200.", "relaxations of the film with the guest taken out, in r²SCAN at the searches' cutoff, in our DFT code, 4 runs (105 atoms): 80 to 649 s each on 4 vCPUs (AMD EPYC, AMD EPYC 9755).", "single points in r²SCAN, with the search for lower states, in our DFT code, 3 runs (105 atoms): 82 to 516 s each on 8 vCPUs (AMD EPYC 9755).", "single points in HSE06, then DD-PBE0, with the search for lower states, in our DFT code, 5 runs (106 atoms): 27 to 38 s each on one H100.", "the free atom in r²SCAN, in our DFT code (1 atoms): 28 s on 8 vCPUs (AMD EPYC).", "the free atom in r²SCAN+rVV10, in our DFT code (1 atoms): 37 s on 8 vCPUs (AMD EPYC).", "the free atom in PBEsol, in our DFT code (1 atoms): 21 s on 8 vCPUs (AMD EPYC).", "the free atom in HSE06, in our DFT code (1 atoms): 31 s on 8 vCPUs (AMD EPYC).", "the free atom in DD-PBE0, in our DFT code (1 atoms): 40 s on 8 vCPUs (AMD EPYC 9755).", "the guest's own crystal, relaxed in r²SCAN, in our DFT code (2 atoms): 22 s on 8 vCPUs (AMD EPYC).", "the guest's own crystal, relaxed in r²SCAN+rVV10, in our DFT code (2 atoms): 30 s on 8 vCPUs (AMD EPYC).", "the guest's own crystal, relaxed in PBEsol, in our DFT code (2 atoms): 14 s on 8 vCPUs (AMD EPYC)."]}